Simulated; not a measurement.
{"formula": "CaFeTeO6", "space_group": "P312", "property": "phonon spectrum", "method": {"name": "harmonic phonons by finite displacements in r²SCAN+U", "program": "The DFT code for the forces and phonopy 4.13 for the interpolation, with our own scripts for the force constants and sums", "known_error": "In our tests of r²SCAN on magnetic insulators, mostly with a U, the highest optical frequency at Γ, without any longitudinal shift, was typically 1% from the measured one and at worst 35% (17 crystals), and the entropy, which lacks the spins' part, up to 22% too low (4)."}, "notes": ["The force constants are from frozen waves at 6 distinct wavevectors, on a superlattice that is at least 10 Å across.", "Its magnetic state has less symmetry than its space group, as has any distortion that comes with it, which can split modes, and where it makes two kinds of one named point, the softer is listed.", "The LO–TO splitting is from Born charges and ε∞ found by perturbation theory with PBEsol+U, on the crystal as relaxed in PBEsol+U, with a U of 3.5 eV on Fe, so the longitudinal modes and the highest frequency are less sure than the rest.", "The optical frequencies at Γ are without the shift of the longitudinal modes.", "The sums over the modes are given whether or not the crystal survives to each temperature, and leave out anharmonicity, thermal expansion and the spins' part.", "An instability between the calculated wavevectors could be missed, as could a weak one to a uniform strain.", "The Debye temperature is that of a Debye spectrum with the same mean frequency, and can lie far from the usual one, which rests on the sound waves.", "The dispersion's lines are in the reciprocal axes of the conventional cell, and run from Γ up to the wave that doubles the primitive cell. A point with * is interpolated, which is least sure for the lowest branches, and can make a real mode imaginary. At ζ = 0 the longitudinal modes have their shift for that direction. The moments make some equivalent directions unlike. Each line is only one of those, and its indices don't say which.", "The values leave out spin–orbit coupling.", "The remaining notes are on the crystal's structure and ground state.", "In our tests on oxides, the gap in r²SCAN with a U missed measured ones by 0.5 eV on average, and was about as often too wide as too narrow.", "r²SCAN+U can choose the wrong magnetic order, or give one to a crystal that really has none."], "caution": "Some of these results are doubtful; see the notes after them.", "structure": {"cell": {"a": 5.108, "c": 5.048}, "sites": [["Ca", "1a", 0, 0, 0], ["Fe", "1d", "1/3", "2/3", 0.5], ["Te", "1f", "2/3", "1/3", 0.5], ["O", "6l", 0.3739, 0.0032, 0.7125]], "relaxed_in": "r²SCAN+U (U = 2.5 eV on Fe)", "starting_structure": "a calculated one, made by putting other elements into a structure from the Materials Project or the Crystallography Open Database and relaxing it with the learned potential PET-OMat"}, "values": {"has_imaginary_modes": false, "highest_frequency_cm-1": 734, "optical_frequencies_at_gamma_cm-1": [163, 180, 183, 191, 211, 240, 258, 281, 305, 329, 337, 361, 412, 414, 434, 516, 552, 568, 577, 593, 621, 674, 705, 722], "highest_longitudinal_frequency_at_gamma_cm-1": 733, "frequencies_at_zone_boundary_cm-1": {"L": [50, 94, 142, 167, 175, 180, 213, 218, 235, 259, 274, 301, 304, 339, 359, 386, 429, 502, 543, 564, 580, 594, 605, 627, 666, 715, 720], "A": [71, 74, 111, 166, 167, 173, 201, 221, 253, 268, 272, 310, 318, 342, 358, 411, 420, 439, 519, 557, 578, 584, 594, 662, 672, 718, 722], "M": [75, 96, 123, 145, 165, 199, 224, 227, 246, 253, 285, 288, 306, 331, 349, 382, 440, 467, 545, 573, 576, 588, 616, 629, 678, 703, 734]}, "dispersion_cm-1": {"(ζ, 0, 0)": {"ζ = 0": [0, 0, 0, 163, 180, 183, 205, 211, 242, 258, 281, 329, 331, 337, 363, 414, 421, 434, 552, 564, 568, 591, 621, 640, 679, 705, 733], "ζ = 1/4*": [46, 60, 128, 149, 168, 184, 188, 216, 242, 261, 290, 310, 329, 338, 344, 401, 433, 452, 545, 573, 575, 584, 618, 636, 678, 704, 733], "ζ = 1/2": [75, 96, 123, 145, 165, 199, 224, 227, 246, 253, 285, 288, 306, 331, 349, 382, 440, 467, 545, 573, 576, 588, 616, 629, 678, 703, 734]}, "(ζ, ζ, 0)": {"ζ = 0": [0, 0, 0, 163, 181, 184, 199, 215, 241, 267, 281, 325, 329, 343, 363, 413, 426, 439, 549, 561, 571, 591, 621, 634, 678, 707, 731], "ζ = 1/3*": [96, 114, 132, 144, 155, 197, 213, 217, 233, 267, 281, 298, 323, 332, 359, 412, 441, 474, 535, 572, 581, 602, 605, 621, 675, 712, 729], "ζ = 1/2": [78, 105, 126, 158, 174, 192, 204, 233, 239, 263, 278, 290, 298, 363, 368, 413, 443, 477, 535, 568, 577, 597, 603, 635, 672, 711, 729]}, "(0, 0, ζ)": {"ζ = 0": [0, 0, 0, 164, 182, 191, 198, 226, 239, 258, 305, 307, 329, 341, 361, 412, 421, 436, 516, 554, 577, 582, 593, 665, 674, 715, 722], "ζ = 1/4*": [46, 52, 78, 165, 175, 183, 201, 230, 238, 255, 296, 312, 322, 341, 360, 411, 421, 436, 517, 555, 578, 584, 593, 664, 673, 716, 722], "ζ = 1/2": [71, 74, 111, 166, 167, 173, 201, 221, 253, 268, 272, 310, 318, 342, 358, 411, 420, 439, 519, 557, 578, 584, 594, 662, 672, 718, 722]}}, "density_of_states": {"bin_width_cm-1": 40, "percent_of_modes": [0, 3, 5, 6, 9, 9, 6, 9, 6, 3, 6, 4, 1, 4, 11, 6, 4, 4, 3]}, "mean_frequency_cm-1": 380, "mean_frequency_by_element_cm-1": {"Ca": 194, "Fe": 302, "Te": 240, "O": 448}, "debye_temperature_of_the_mean_frequency_K": 729, "widest_gap_cm-1": 24, "branch_groups": [{"branches": 15, "range_cm-1": [0, 375], "kinetic_energy_percent": {"O": 48, "Ca": 20, "Te": 16, "Fe": 16}}, {"branches": 10, "range_cm-1": [382, 679], "kinetic_energy_percent": {"O": 89}}, {"branches": 2, "range_cm-1": [703, 734], "kinetic_energy_percent": {"O": 92}}], "zero_point_energy_meV_per_atom": 70.7, "vibrational_free_energy_meV_per_atom": {"50 K": 71, "100 K": 69, "200 K": 61, "298 K": 46, "600 K": -35, "1000 K": -197}, "vibrational_entropy_J_per_K_mol_atoms": {"50 K": 1.0, "100 K": 4.1, "200 K": 11.4, "298 K": 18.0, "600 K": 32.7, "1000 K": 44.8}, "isochoric_heat_capacity_J_per_K_mol_atoms": {"50 K": 2.3, "100 K": 7.0, "200 K": 14.3, "298 K": 18.5, "600 K": 22.9, "1000 K": 24.2}, "isochoric_specific_heat_at_298_K_J_per_g_K": 0.522, "mean_on_site_force_constant_N_per_m": {"Ca": 99, "Fe": 384, "Te": 695, "O": 221}, "rms_displacement_along_one_axis_at_298_K_Å": {"Ca": 0.087, "Fe": 0.073, "Te": 0.068, "O": 0.088}, "rms_displacement_along_one_axis_at_0_K_Å": {"Ca": 0.049, "Fe": 0.038, "Te": 0.031, "O": 0.056}, "rms_displacement_by_axis_at_298_K_Å": {"Ca": {"c": 0.079, "perpendicular to c": 0.092}, "Fe": {"c": 0.085, "perpendicular to c": 0.066}, "Te": {"c": 0.078, "perpendicular to c": 0.062}, "O": {"c": 0.092, "perpendicular to c": 0.086}}}, "ground_state": {"method": "r²SCAN+U", "program": "dft", "energy_above_hull_meV_per_atom": 33, "magnetic_order": "ferromagnetic", "kind_of_order_is_decided_in_this_method": false}, "notes_on_the_results": {"notes": ["Force constants that were fitted to randomly displaced supercells do give a clearly imaginary mode, which these waves may have missed.", "The zone's boundary is listed only where a wave doubles the cell. The softest mode there has 44% of its kinetic energy on Te, 22% on O, 21% on Ca and 14% on Fe. Ca moves furthest.", "The forces are those of its calculated ferromagnetic order at 0 K.", "The remaining notes are on the crystal's structure and ground state.", "The magnetic order is undecided, since the lowest states are too close to rank with confidence.", "A distortion to a lower symmetry strains the crystal by up to 2.7% and shifts atoms by up to 0.07 Å, which is averaged out in the structure that is given."]}, "run_times": {"this_property": ["r²SCAN+U single point, 128 runs (spin-polarised): from 19 s (9 atoms, 480 k-points) to 83 s (18 atoms, 240 k-points) on 16 vCPUs, summing to 87 min.", "PBEsol+U single point, 10 runs (9 atoms, spin-polarised): from 8 s (48 k-points, light settings) to 34 s (384 k-points) on 4 vCPUs (AMD EPYC), summing to 2.8 min.", "PBEsol+U search for the lowest filling of the orbitals, 2 runs (9 atoms, 3×3×3 k-mesh, spin-polarised, light settings): 6 to 7 s each on 4 vCPUs (AMD EPYC).", "PBEsol+U relaxation (9 atoms, 180 k-points, spin-polarised, 9 steps): 22 s on 16 vCPUs (AMD EPYC).", "PBEsol+U single point with band energies (9 atoms, 360 k-points, bands at 297 k-points, spin-polarised): 23 s on 16 vCPUs (AMD EPYC).", "PBEsol+U single point with band energies (9 atoms, 360 k-points, bands at 10 k-points, spin-polarised): 26 s on 4 vCPUs (AMD EPYC).", "PBEsol+U DFPT permittivity and Born charges with their ground state (9 atoms, 360 k-points, further k-points of its own for the field's response, spin-polarised): 61 s on 16 vCPUs (AMD EPYC).", "phonopy, phonon spectrum and thermal properties from given force constants (9 atoms): 4 s on 4 vCPUs (AMD EPYC).", "phonopy, phonon density of states from given force constants (9 atoms): 3 s on 4 vCPUs (AMD EPYC).", "phonopy, phonon dispersion from given force constants (9 atoms): 2 s on 4 vCPUs (AMD EPYC).", "Together these used 24 vCPU-hours."]}}